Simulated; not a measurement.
{"formula": "CdSnF6", "space_group": "R-3", "property": "relaxed structure and formation energy", "method": {"name": "r²SCAN", "program": "dft", "known_error": "On oxides and halides in our tests, it missed measured formation enthalpies by 0.07 eV per atom and volumes by 1% on average. Its competing phases and elements may have used one too. Put on one zero, their energies agreed within 0.13 meV per atom in nine of ten, but about one magnetic run in fifty ended in another state."}, "notes": ["A learned potential took the relaxation's first steps, and DFT finished it. No distortion of lower symmetry was looked for, except any that an order of spins or orbitals brings, so the crystal may be unstable against one.", "The values with spin–orbit coupling rest on a further run, with no atom moved. All the others leave it out.", "The hull is built from a list of measured and predicted phases of these elements, in the same method. Most of those were relaxed by a learned potential and then loosely by DFT, which in a few left the potential's cell as it was.", "The formation energy is relative to hcp Cd, grey Sn and F₂ molecules.", "Our list of phases has no other structure of this formula, so none was compared.", "The gap of a halide in r²SCAN is typically 25 to 35% too narrow, by our tests."], "structure": {"cell": {"a": 5.287, "c": 14.849}, "sites": [["Cd", "3a", 0, 0, 0], ["Sn", "3b", 0, 0, 0.5], ["F", "18f", 0.0158, 0.3109, 0.5775]], "relaxed_in": "r²SCAN", "before_relaxation": {"source": "a calculated one from the Materials Project", "space_group": "R-3", "cell": {"a": 5.255, "c": 14.85}, "sites": [["Cd", "3a", 0, 0, 0], ["Sn", "3b", 0, 0, 0.5], ["F", "18f", 0.0077, 0.3098, 0.5778]]}}, "values": {"formation_energy_eV_per_atom": -2.647, "energy_above_hull_meV_per_atom": 0, "cohesive_energy_eV_per_atom": 3.85, "band_gap_eV": 4.89, "gap_is_direct": true, "least_direct_gap_eV": 4.89, "density_g_per_cm3": 4.78, "volume_Å3_per_atom": 14.98, "magnetic_order": "none", "formation_energy_with_spin_orbit_eV_per_atom": -2.643, "band_gap_with_spin_orbit_eV": 4.88, "least_direct_gap_with_spin_orbit_eV": 4.88, "dimensions_of_bonding": 3, "is_polar": false, "nearest_neighbours_Å": {"Sn–F": 1.97, "Cd–F": 2.23}, "neighbours": {"Cd": "6 F at 2.23 Å [CdF₆ octahedron]", "Sn": "6 F at 1.97 Å [SnF₆ octahedron]", "F": "1 Sn at 1.97 Å and 1 Cd at 2.23 Å (Sn–F–Cd 139°)"}, "shortest_distances_of_other_pairs_Å": {"Cd–Sn": 3.93}, "lowest_mixture_of_other_formulas": [{"formula": "SnF4", "space_group": "I4/mmm", "share_of_atoms": 0.625, "formation_energy_eV_per_atom": -2.623, "structure_is_from": "the Materials Project"}, {"formula": "CdF2", "space_group": "Fm-3m", "share_of_atoms": 0.375, "formation_energy_eV_per_atom": -2.495, "structure_is_from": "the Materials Project"}], "energy_above_that_mixture_meV_per_atom": -72}, "measured": ["Measured at an unlisted temperature: a = 5.370 Å and c = 14.470 Å (Hoppe et al., Zeitschrift für anorganische und allgemeine Chemie 392, 1, 1972; COD 1537438). The relaxed volume is 0.5% smaller. Only the cell is compared, since that entry's coordinates are uncertain.", "Measured: volume 15.06 Å³/atom (diffraction)."], "notes_on_the_results": {"notes": ["Through its 6 F, Cd shares corners with 6 Sn. Through its 6 F, Sn shares corners with 6 Cd.", "The relaxed crystal is itself among the listed phases, one from the Materials Project, and the Materials Project or the COD lists a sample in its space group.", "No moments survive from a start with parallel spins.", "The band gap is direct, at Γ."]}, "run_times": {"relaxation_and_ground_state": ["The learned potential PET-MAD, first guess at the structure, which DFT may not use (8 atoms): 10 s on 4 vCPUs (AMD EPYC).", "r²SCAN single point, 3 runs (8 atoms): from 5 s (4×4×4 k-mesh) to 8 s (7×7×7 k-mesh) on 4 vCPUs, summing to 21 s.", "r²SCAN relaxation (8 atoms, 98 k-points, 6 steps): 9 s on 4 vCPUs (AMD EPYC).", "r²SCAN single point with band energies, 2 runs (8 atoms, 98 k-points): 5 s (bands at 10 k-points) and 9 s (bands at 90 k-points) on 4 vCPUs (AMD EPYC).", "r²SCAN+SOC single point with band energies (8 atoms, 4×4×4 k-mesh, bands at 8 k-points): 9 s on 4 vCPUs (AMD EPYC).", "Together these used 4.2 vCPU-minutes."]}}